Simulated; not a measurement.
{"formula": "MgNi15Sn4", "space_group": "P4/mmm", "property": "Mössbauer parameters", "of": {"nucleus": "119Sn"}, "method": {"name": "r²SCAN", "program": "dft", "known_error": "In our tests its isomer shifts missed 27 measured ones by 0.12 mm/s on average, and its splittings were typically a quarter off, and too large for tin(II)."}, "notes": ["The parameters are for atoms at rest. Velocities are for the γ ray of 23.87 keV. The splitting has the sign of eQVzz, for the excited level's tabulated quadrupole moment Q of −132 mb (Stone, IAEA, INDC(NDS)-0833, 2021). A site's number counts its element's sites in the structure's order.", "The hyperfine field rests on the calculated magnetic order, leaves out its orbital and dipolar parts, and isn't given as a value. At Sb in Pd₂MnSb it was 15% too large (Phys. Rev. C 13, OSTI 7362589).", "The isomer shift is against CaSnO₃ or SnO₂, from the density at the nucleus by a straight line that is fitted to the measured shifts of 27 sites. How well it ranks similar crystals hasn't been tested.", "Spin–orbit coupling is left out, which can move the gradients at and beside Sn. In our tests it moved some heavy elements' by next to nothing, and Bi's in Bi₂Se₃ by over half.", "The gradients are those of the magnetic state, whose order, uneven filling of the orbitals or slight distortion can give a site a gradient or an asymmetry that the structure's symmetry forbids.", "The remaining notes are on the crystal's structure and ground state.", "r²SCAN can give a metal moments that are too large, or that the real one lacks, and can choose the wrong order."], "caution": "The crystal's structure or ground state is in some doubt; see the notes after the results.", "structure": {"cell": {"a": 3.681, "c": 18.296}, "sites": [["Mg", "1a", 0, 0, 0], ["Ni", "1c", 0.5, 0.5, 0], ["Ni", "2e", 0, 0.5, 0.5], ["Ni", "2h", 0.5, 0.5, 0.1985], ["Ni", "2h", 0.5, 0.5, 0.3991], ["Ni", "4i", 0, 0.5, 0.0963], ["Ni", "4i", 0, 0.5, 0.2978], ["Sn", "2g", 0, 0, 0.1962], ["Sn", "2g", 0, 0, 0.3989]], "relaxed_in": "r²SCAN", "starting_structure": "a calculated one from the Alexandria database"}, "values": {"sites": {"Sn1": {"isomer_shift_mm_per_s": 1.41, "quadrupole_splitting_mm_per_s": -0.04, "Vzz_1e21_V_per_m2": 0.46, "asymmetry": 0, "Vzz_axis": "along c", "contact_hyperfine_field_T": null}, "Sn2": {"isomer_shift_mm_per_s": 1.4, "quadrupole_splitting_mm_per_s": -0.01, "Vzz_1e21_V_per_m2": 0.142, "asymmetry": 0, "Vzz_axis": "along c", "contact_hyperfine_field_T": null}}, "mean_isomer_shift_mm_per_s": 1.41}, "ground_state": {"method": "r²SCAN", "program": "dft", "energy_above_hull_meV_per_atom": 26, "magnetic_order": "ferromagnetic", "kind_of_order_is_decided_in_this_method": false}, "notes_on_the_results": {"notes": ["At Sn1 the calculation gives a contact hyperfine field of −0.9 T, counted as positive along the crystal's net spin moment.", "At Sn2 the calculation gives a contact hyperfine field of −1.2 T, counted as positive along the crystal's net spin moment.", "By Löwdin's projections, Sn1's valence shell holds 1.49 s and 3.07 p electrons, of which the p orbital along the axis of Vzz holds 1.04 electrons, and the two across it 1.02 each on average; Sn2's valence shell holds 1.47 s and 3.03 p electrons, of which the p orbital along the axis of Vzz holds 1.01 electrons, and the two across it 1.01 each on average. These counts move charge from anions to cations, so they compare only between sites with like neighbours, and to about 0.03 electron. In our tests an imbalance of under 0.2 electron followed the gradient poorly. In a few test crystals an s electron was worth about +3.6 mm/s of shift, and a p electron −0.4.", "The remaining notes are on the crystal's structure and ground state.", "The magnetic order is undecided, since the lowest states are too close to rank with confidence."]}, "run_times": {"this_property": ["r²SCAN single point with electric field gradients, 2 runs (20 atoms, spin-polarised): 97 s (392 k-points) and 2.0 min (864 k-points) on 16 vCPUs.", "r²SCAN single point (20 atoms, 900 k-points, spin-polarised): 6.6 min on 16 vCPUs (Intel Xeon).", "Together these used 2.7 vCPU-hours."]}}